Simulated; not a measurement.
{"formula": "Sr5YIn6", "space_group": "Immm", "property": "plasma frequency and Fermi velocity", "method": {"name": "r²SCAN", "program": "The DFT code and BoltzTraP2 26.3.1", "known_error": "In our tests on 28 metals, its plasma frequencies missed the measured ones by 13% in the median and were mostly too high, most of all in the magnets Fe and FeSn, at 1.7 and 2.6 times the measured."}, "notes": ["BoltzTraP2 interpolated the bands from 1734 irreducible k-points. The sums over the Fermi surface are at 300 K, without spin–orbit coupling. The plasma frequency is Drude's, unscreened. All electrons are taken to have one mean free path λ, which isn't calculated. Correlations that make electrons heavier are left out."], "values": {"plasma_frequency_eV": 3.6, "rms_fermi_velocity_1e5_m_per_s": 6.02, "resistivity_times_mean_free_path_1e-16_ohm_m2": 24.5, "lowest_plasma_frequency_eV": 3.04, "highest_plasma_frequency_eV": 4.08, "resistivity_times_mean_free_path_along_best_axis_1e-16_ohm_m2": 20.1, "resistivity_times_mean_free_path_along_worst_axis_1e-16_ohm_m2": 32.4}, "structure": {"cell": {"a": 5.734, "b": 7.793, "c": 17.188}, "sites": [["Sr", "2a", 0, 0, 0], ["Sr", "4i", 0, 0, 0.3169], ["Sr", "4j", 0.5, 0, 0.159], ["Y", "2d", 0.5, 0, 0.5], ["In", "4h", 0, 0.2085, 0.5], ["In", "8l", 0, 0.2793, 0.1581]], "relaxed_in": "r²SCAN", "starting_structure": "a calculated one from the Alexandria database"}, "ground_state": {"method": "r²SCAN", "program": "dft", "energy_above_hull_meV_per_atom": 22, "magnetic_order": "none"}, "notes_on_the_results": {"notes": ["The plasma frequency is 4.08 eV along c, 3.60 along a and 3.04 along b, with a root mean square of 3.60. On their own k-mesh, these sums have 0.44 states per eV and atom at the Fermi level.", "The resistivity times λ is 20.1 × 10⁻¹⁶ Ω m² along c, 23.8 along a and 32.4 along b, with a harmonic mean of 24.5."]}, "run_times": {"this_property": ["r²SCAN single point with band energies, 9 runs (12 atoms, 135 k-points): from 12 s (bands at 42 k-points) to 71 s (bands at 1,734 k-points) on 16 vCPUs (AMD EPYC), summing to 4.6 min.", "BoltzTraP2, band interpolation and Boltzmann transport, 5 runs (12 atoms, 7 bands): from 4 s (98 irreducible k-points) to 16 s (1,734 irreducible k-points) on 4 vCPUs (AMD EPYC), summing to 34 s.", "Together these used 76 vCPU-minutes."]}}